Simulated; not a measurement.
{"formula": "Yb2Ge2O7", "space_group": "Fd-3m", "property": "surface energy and band edges", "of": {"face": "(3 3 1)", "terminations": ["O, with O at 0.11 Å and Yb3GeO4 at 0.39 Å beneath it as cut", "2 O, with O at 0.43 Å beneath it as cut"]}, "method": {"name": "r²SCAN on a slab", "program": "dft"}, "notes": ["The cut parts a slightly buckled plane of atoms, and a face that ends in the whole plane can have very different values.", "The cut breaks 11.4 Yb–O (2.13 to 2.43 Å) and 8.5 Ge–O (1.90 Å) bonds per nm², for the two new faces together.", "The slab's two sides differ, so its energy and stress are their means, and any pair of numbers is in the order of the terminations.", "The slab is bare and stoichiometric. A learned potential (PET-OMat) chose its cut and starting positions, from which r²SCAN relaxed it, with its middle held.", "The values leave out spin–orbit coupling.", "The remaining notes are on the crystal's structure and ground state.", "r²SCAN binds trivalent Yb too weakly, by about 0.6 eV for each Yb atom beyond its usual error, and divalent YbCl₂ by 0.4, in our tests against measurement. It also puts Yb's filled 4f levels too high, which narrows the gap of a compound of divalent Yb or closes it.", "Beside the open 4f shell of trivalent Ce, Eu or Yb, the gap in r²SCAN usually opens at the 4f levels, and was 4 to 8 times too narrow in our tests on five oxides.", "With spin–orbit coupling a gap in r²SCAN is usually too narrow, so it needn't be nearer the real one than the gap without.", "r²SCAN can choose the wrong magnetic order, or give one to a crystal that really has none."], "caution": "Some of these results are doubtful; see the notes after them.", "values": {"mean_surface_energy_J_per_m2": null, "ionisation_energy_eV": null, "electron_affinity_eV": null}, "structure": {"origin_choice": 2, "cell": {"a": 9.83}, "sites": [["Yb", "16c", 0, 0, 0], ["Ge", "16d", 0.5, 0.5, 0.5], ["O", "8a", 0.125, 0.125, 0.125], ["O", "48f", 0.4222, 0.125, 0.125]], "relaxed_in": "r²SCAN", "starting_structure": "a measured one from the Crystallography Open Database", "slab": {"atoms": 176, "thickness_A": 18.0, "surface_cell": {"a": 6.95, "b": 15.54, "gamma": 77.1}}}, "ground_state": {"method": "r²SCAN", "program": "dft", "energy_above_hull_meV_per_atom": 0, "magnetic_order": "ferromagnetic", "kind_of_order_is_decided_in_this_method": false}, "notes_on_the_results": {"notes": ["The slab, or the cell that it's set against, may not have kept the crystal's state of spins and orbitals, since the slab has under a quarter of that cell's gap. So its figures are unreliable, and none is given as a value.", "The remaining notes are on the crystal's structure and ground state.", "The magnetic order is undecided, since the lowest states are too close to rank with confidence.", "The gap depends on the order: in r²SCAN and on the same k-points, another state, with opposed spins and no net moment, has a gap that is 0.08 eV wider."], "on_the_method": {"known_error": "None applies, since it gives no value."}}, "run_times": {"this_property": ["The learned potential PET-OMat, first guess at the structure, which DFT may not use (22 atoms): 8 s on 4 vCPUs (Intel Xeon).", "The learned potential PET-OMat, screening and relaxations of candidate slabs, 5 runs: from 2.5 min (at most 96 atoms, 1 face) to 6.3 min (at most 96 atoms, 4 faces) on 16 vCPUs (AMD EPYC), summing to 20 min.", "r²SCAN single point, 18 runs (spin-polarised): from 36 s (66 atoms, 6 k-points, cell with vacuum) to 53 min (176 atoms, 10 k-points, cell with vacuum) on 16 vCPUs, summing to 2.8 h.", "r²SCAN single point, 4 runs (22 atoms, spin-polarised): from 82 s (150 k-points) to 3.0 min (180 k-points) on 4 vCPUs (Intel Xeon), summing to 7.4 min.", "r²SCAN single point, 6 runs (spin-polarised, cell with vacuum): from 15 min to 57 min (both of those: 176 atoms, 32 k-points) on 32 vCPUs, summing to 3.3 h.", "r²SCAN relaxation in a fixed cell, 6 runs (spin-polarised, cell with vacuum): from 2.1 min (66 atoms, 12 k-points, 7 steps) to 14 min (110 atoms, 18 k-points, 5 steps) on 16 vCPUs, summing to 47 min.", "r²SCAN relaxation in a fixed cell, 2 runs (18 k-points, spin-polarised, cell with vacuum): 21 min (132 atoms, 8 steps) and 36 min (176 atoms, 7 steps) on 32 vCPUs (Intel Xeon).", "r²SCAN single point with band energies, 2 runs (spin-polarised, cell with vacuum): 38 min (176 atoms, 32 k-points, bands at 15 k-points) and 48 min (132 atoms, 40 k-points, bands at 17 k-points) on 32 vCPUs (Intel Xeon).", "r²SCAN single point with band energies, 2 runs (22 atoms, bands at 1 k-point, spin-polarised): 13 s (3×3×3 k-mesh) and 21 s (5×5×5 k-mesh) on 4 vCPUs (Intel Xeon).", "r²SCAN single point with band energies (110 atoms, 15 k-points, bands at 14 k-points, spin-polarised, cell with vacuum): 4.5 min on 16 vCPUs (AMD EPYC).", "HSE06 single point (22 atoms, 3×3×3 k-mesh, spin-polarised): 50 s on 16 vCPUs (AMD EPYC).", "HSE06 single point with band energies (22 atoms, 3×3×3 k-mesh, bands at 1 k-point, spin-polarised): 1.9 min on 16 vCPUs (AMD EPYC).", "HSE06 single point, with its SCF unconverged, 4 runs (spin-polarised, cell with vacuum): from 22 min (66 atoms, 6 k-points) to 2.9 h (110 atoms, 9 k-points) on 32 vCPUs (Intel Xeon), summing to 6.3 h.", "Together these used 450 vCPU-hours.", "These runs were for 7 cuts of its faces together."]}}